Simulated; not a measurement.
{"formula": "CoSn2", "space_group": "C2/m", "property": "Bader charges", "method": {"name": "r²SCAN, with Bader's analysis of the density", "program": "our DFT code", "known_error": "In our tests on over 100 crystals, our DFT code's and VASP's mean charges of an element differed by 0.01 e in the median, and by about 0.3 e at most, in perchlorates, where our DFT code's match a calculation with all the electrons."}, "notes": ["Sites are numbered by element in the order of the structure's list, and are given only where an element's atoms differ by 0.05 e or more.", "A Bader charge is not an oxidation state: in a salt it's usually smaller, and in an alloy it also counts how the atoms share the space.", "Our own script averages the atoms' charges, and gives any maximum of the density on a bond between two like atoms of a non-metal or metalloid to those atoms.", "Electrons between the atoms, as in an electride, count as an atom's unless the density has a maximum there.", "The values leave out spin–orbit coupling.", "The remaining notes are on the crystal's structure and ground state.", "r²SCAN puts the magnetic metals Cr, Fe and Co too low in energy beside many of their compounds, so one that has been made can seem unstable, most of all where that element is among its competing phases. r²SCAN puts grey tin, the reference for Sn, about 0.1 eV per atom too far below white tin, the metal (against the real difference in Mehl et al., arXiv:2010.07168). So a metal's formation energy can be about 0.1 eV too high for each Sn atom, as our fit to measured intermetallics also finds, with a wide scatter. That changes its energy above the hull only where elemental Sn is a competing phase."], "caution": "The crystal's structure or ground state is in some doubt; see the notes after the results.", "structure": {"cell": {"a": 12.57, "b": 4.038, "c": 4.934, "beta": 102.21}, "sites": [["Co", "4i", 0.2095, 0, 0.3397], ["Sn", "4i", 0.1744, 0, 0.8207], ["Sn", "4i", 0.4197, 0, 0.6909]], "relaxed_in": "r²SCAN", "starting_structure": "a calculated one from the Alexandria database"}, "values": {"mean_charges_e": {"Co": -0.46, "Sn": 0.23}, "charges_of_unlike_sites_e": {"Sn1": 0.26, "Sn2": 0.2}, "mean_basin_volumes_Å3": {"Co": 13.9, "Sn": 23.6}}, "ground_state": {"method": "r²SCAN", "program": "our DFT code", "energy_above_hull_meV_per_atom": 152, "magnetic_order": "none"}, "notes_on_the_results": {"notes": ["The remaining notes are on the crystal's structure and ground state.", "Another structure of this formula, one built by analogy with a form of IrSn₂, in space group Fm-3m, lies 94 meV per atom below the crystal.", "Another structure of this formula, a measured one (COD 1524261) in space group I4/mcm, lies 38 meV per atom below the crystal."]}, "run_times": {"this_property": ["Our DFT code, r²SCAN single point with Bader charges (6 atoms, 768 k-points): 74 s on 4 vCPUs (Intel Xeon)."]}}